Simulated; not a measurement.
{"formula": "C11H11NO3S2", "space_group": "P-1", "property": "refractive index and optical absorption", "method": {"name": "r²SCAN+rVV10 by independent particles, moved to HSE06's gap, without excitons, local fields, phonons or spin–orbit coupling", "program": "dft", "known_error": "In our tests on three crystals of molecules or rare-gas atoms the refractive index was 6 to 9% too high, partly because their relaxed cells are denser than the measured ones."}, "notes": ["Local fields, which are strong in a molecule or a molecular ion, would lower the index most along its bonds, and can halve the birefringence, though they hardly changed a carbonate's.", "The onsets rest on HSE06's gap, which is too narrow in such crystals, and leave out excitons, which lower a real edge and so take back much of that error, or reverse it. In our two tests, that gap lay 0.3 and 0.4 eV above the measured edge of absorption.", "Coordinates of k are in the reciprocal axes of the conventional cell."], "caution": "The crystal's structure or ground state is in some doubt; see the notes after the results.", "values": {"refractive_index_at_long_wavelengths": 1.94, "electronic_permittivity": 3.76, "refractive_index_at_589_nm": 2.11, "refractive_index_at_589_nm_by_polarisation": {"at 40° from c": 1.66, "at 35° from a": 2.05, "at 55° from b": 2.53}, "birefringence_at_long_wavelengths": 0.577, "birefringence_at_589_nm": 0.874, "abbe_number": null, "onset_of_direct_absorption_at_1_per_μm_eV": 2.57, "onset_above_band_gap_eV": 0.0, "onset_of_direct_absorption_at_10_per_μm_eV": 2.59, "direct_absorption_at_589_nm_per_μm": 0, "efficiency_of_an_ideal_solar_cell_0.5_μm_thick_by_direct_absorption_percent": 10.9}, "structure": {"cell": {"a": 7.567, "b": 8.481, "c": 9.393, "alpha": 74.31, "beta": 84.95, "gamma": 77.49}, "sites": [["C", "2i", 0.0064, 0.0223, 0.2318], ["C", "2i", -0.0048, 0.5207, 0.1904], ["C", "2i", 0.022, 0.8624, 0.2039], ["C", "2i", 0.1623, 0.9102, 0.6902], ["C", "2i", 0.1462, 0.8183, 0.5905], ["C", "2i", 0.1797, 0.7804, 0.1492], ["C", "2i", 0.3333, 0.9317, 0.7169], ["C", "2i", 0.2981, 0.7481, 0.5191], ["C", "2i", 0.4679, 0.2869, 0.9597], ["C", "2i", 0.4879, 0.8556, 0.6517], ["C", "2i", 0.467, 0.765, 0.5533], ["H", "2i", 0.039, 0.4748, 0.6955], ["H", "2i", 0.0155, 0.3918, 0.1827], ["H", "2i", 0.1106, 0.3997, 0.8831], ["H", "2i", 0.0896, 0.2016, 0.7623], ["H", "2i", 0.0131, 0.8035, 0.5693], ["H", "2i", 0.3467, 1.0039, 0.7932], ["H", "2i", 0.3535, 0.2269, 1.0034], ["H", "2i", 0.2877, 0.6796, 0.4396], ["H", "2i", 0.3785, 0.1325, 0.3248], ["H", "2i", 0.4264, 0.3953, 0.8676], ["H", "2i", 0.5186, 0.3232, 1.0486], ["O", "2i", 0.1278, 0.1055, 0.1996], ["O", "2i", 0.2231, 0.3124, 0.4782], ["O", "2i", 0.3945, 0.3729, 0.6199], ["N", "2i", 0.3729, 0.3121, 0.5194], ["S", "2i", 0.2089, 0.5785, 0.1313], ["S", "2i", 0.3676, 0.873, 0.0998]], "relaxed_in": "r²SCAN+rVV10", "starting_structure": "a measured one from the Crystallography Open Database"}, "ground_state": {"method": "r²SCAN+rVV10", "program": "dft", "energy_above_hull_meV_per_atom": 328, "magnetic_order": "none"}, "notes_on_the_results": {"notes": ["Every transition is moved up by 0.73 eV, which makes the least direct gap 2.57 eV, as in HSE06. That is also its band gap.", "The transition across r²SCAN+rVV10's least direct gap, at a point near k = (0.11, 0.44, 0.42), is weak: its Kane energy 2|p|²/m is 0.33 eV, as a mean over polarisations. The first transition at that point whose mean Kane energy is 1 eV or more lies 1.75 eV higher. But absorption is strong just above that gap, so the transition across the least direct gap doesn't describe the edge.", "Some polarisation reaches 1 per μm at 2.57 eV, and each has done so by 2.83 eV. But they don't all reach it at once until 3.18 eV.", "Up to 10 eV, the mean ε₂, smoothed by 0.1 eV, has 6 peaks, of which the lowest in energy and the most prominent are 2.5 at 2.8 eV, 4.6 at 4.0 eV, 1.7 at 5.4 eV and 2.7 at 6.3 eV.", "The mean index rises by 0.5741 from 656 to 486 nm, for an Abbe number of 1.9, which doesn't count, since the crystal absorbs at or near those wavelengths.", "Sunlight (AM1.5G) offers 5.4 mA/cm² above the band gap of 2.57 eV, of which a film 500 nm thick on a mirror, with no reflection at its front, absorbs 5.2. With only the radiative loss of a perfect absorber with that gap, a film's efficiency would be 10.9%.", "The remaining notes are on the crystal's structure and ground state.", "The crystal's relaxation moved far from the starting structure.", "Its volume ends 5% smaller than in the measured structure from which it began. The calculation leaves out thermal and zero-point expansion.", "In our tests on crystals of molecules, so narrow a gap in r²SCAN+rVV10 was typically 25 to 40% narrower than HSE06's, which may itself be too narrow."]}, "run_times": {"this_property": ["HSE06 single point with band energies (56 atoms, 18 k-points, bands at 10 k-points): 60 s on 32 vCPUs (Intel Xeon).", "r²SCAN+rVV10 single point with independent-particle optics (56 atoms, 36 k-points, 227 bands, k·p interpolation between the k-points): 86 s on 16 vCPUs (Intel Xeon).", "r²SCAN+rVV10 single point with independent-particle optics (56 atoms, 36 k-points, 1 k-point for the optics, 73 empty bands): 50 s on 16 vCPUs (Intel Xeon).", "Together these used 68 vCPU-minutes."]}}